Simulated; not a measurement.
{"material": "amorphous SiO₂/largely crystalline HfO₂ with an oxide layer of Nb, at 3.6×10¹⁴ cations/cm²", "family": "thinner and thicker dipole layers between amorphous silica and largely crystalline hafnia", "design": {"dopant": "Nb", "codopant": null, "share": 50, "cations": 4}, "added_cations_1e14_per_cm2": {"Nb": 3.63}, "method": "Learned potentials made this structure. NEP89 quenched the two films, and PET-MAD relaxed them, and then, with every mass set to 25 u, melted the middle of the stack at 5000 K, held it at 3200 K for 4.5 ps, cooled it to 1400 K in 9 ps and then to 100 K, and relaxed it. r²SCAN at 500 eV (PAW, Γ point, dipole correction) then relaxed it for up to 12 steps, towards 0.12 eV/Å. Atoms tagged 0 stayed where the potentials put them, and those tagged 2 moved as one body. The undoped stacks' and crystalline oxides' values were calculated beforehand in the DFT code, with the same PAW files. A threshold shift is the vacuum step of a blank, which is the same stack with a layer of HfO₂, less this stack's. The blank's layer has as many cations as this one. What HSE06 adds to the blank is taken from a blank with eight. No cell was tested for whether bonds still join the silica to the hafnia.", "check_against_measurements": "At this dose the method failed its check. With La, Al and Y, mean shifts from the blank were 0.165 V off, where predicting no shift gives 0.166, though the three came out in the measured order. From the stack with no layer, which wasn't the check's zero, they were 0.05 V off. The measured values were interpolated or scaled from other doses, and the other elements and quantities are unchecked at this one. No measured shift was compared for Nb.", "limits": "There is no silicon channel, gate metal or fixed charge, and the layer was put at the interface by hand. The potentials have no explicit long-range electrostatics. PET-MAD's energies favour large dipoles more than r²SCAN's do, so it probably exaggerates differences between layers. The slab's free faces can set its gap. The melt's height is fixed by an assumed volume for each oxide, which the added thickness mostly repeats.", "note": "This is one small glass. Its step scatters from glass to glass by 0.6 to 1.2 V, depending on the layer, so only the mean of many is a prediction. A state's shares are as the DFT code divides it among the atoms, and another division would give other shares.", "zero_of_the_shifts": "The blank only adds HfO₂ to HfO₂, which should shift nothing, yet its vacuum step lies 0.21 ± 0.05 V from that of the stack with no layer, for an unknown cause. So the zero of these shifts is unsure by about that much, and those from the blank were mostly more negative than the measured ones.", "threshold_shift_of_all_cells_V": {"mean": -0.245, "standard_error": 0.067, "cells": 128, "mean_from_the_stack_with_no_layer": -0.032}, "r2SCAN": {"vacuum_step_hafnia_less_silica_eV": -1.298, "slab_gap_eV": 3.59, "highest_filled_state_shares": {"Si": 0.0, "O": 0.95, "Hf": 0.05, "Nb": 0.0}, "lowest_empty_state_shares": {"Si": 0.01, "O": 0.31, "Hf": 0.03, "Nb": 0.65}, "threshold_shift_V": -0.261, "largest_force_left_eV_per_angstrom": 0.108, "dopants": {"Nb": {"effective_coordination_number": 4.52, "oxygen_bond_angstrom": 1.919, "share_of_its_oxygens_on_Si": 0.4, "share_of_its_oxygens_on_Hf": 0.6}}, "Si_O_Si_bridges": 43, "oxygens_on_one_Si": 10, "O_O_bonds": 0}, "structure_from_the_learned_potentials": {"cell_angstrom": [10.5, 10.5, 28.0], "elements": "Si O Si O Si O Si Si O O O Si O Si O O O Si O O O O Si O Si O O O O Si O O O O O O Si Si Si Si Si O O O O O Si O O O O O O O O O Si O O O Si Si O O O Si O Si O O Si Si O O Hf Hf O O Hf O Hf O O O O Hf Hf O Hf O Hf O O Hf O O O O O Hf O Hf O O O O Hf O O O O Hf O O Hf O O Hf Hf O O Hf O Hf Hf O Hf O O O Hf O O O Hf O O O O O O Hf Hf O O O Nb O Nb O Nb O O O O O Nb O", "tags": "01010000111111011111110110011001001011101000011110000010000101001101001012122112212112211222111221112121111122121111221112221212122122122212122211111111111111", "positions_angstrom": [[3.743, 9.258, 7.233], [5.337, 4.289, 10.405], [0.996, 9.025, 6.391], [3.504, 2.588, 10.986], [5.669, 6.847, 7.399], [3.729, 0.395, 7.446], [1.188, 6.043, 6.072], [9.689, 3.949, 5.84], [8.196, 9.391, 13.088], [1.87, 8.104, 13.15], [7.032, 3.685, 12.434], [8.739, 1.392, 9.325], [1.746, 6.87, 9.9], [1.83, 5.269, 10.178], [6.398, 7.084, 8.824], [6.941, 6.267, 16.836], [9.462, 9.975, 17.262], [6.728, 3.647, 15.296], [0.348, 4.648, 9.849], [9.602, 0.584, 10.496], [5.408, 4.662, 15.103], [8.212, 2.614, 10.323], [3.985, 4.706, 6.193], [9.234, 1.999, 12.68], [2.348, 3.13, 12.0], [5.349, 4.508, 5.268], [6.988, 3.467, 7.101], [6.951, 1.112, 12.406], [2.789, 3.026, 13.554], [10.188, 5.199, 8.506], [9.614, 4.097, 7.468], [0.484, 10.4, 12.649], [8.946, 6.193, 8.791], [3.477, 3.138, 6.432], [2.097, 4.736, 11.699], [4.702, 2.614, 8.513], [6.239, 4.84, 11.609], [8.548, 8.037, 12.254], [4.128, 3.468, 9.764], [4.295, 1.884, 7.129], [7.818, 2.374, 11.897], [2.595, 9.152, 6.084], [4.532, 5.652, 7.444], [8.241, 4.316, 5.135], [0.747, 9.041, 8.002], [2.95, 4.496, 9.282], [4.847, 5.98, 14.192], [7.949, 8.011, 10.727], [10.134, 7.968, 11.992], [8.18, 1.117, 6.097], [0.695, 7.567, 5.725], [9.844, 1.242, 8.106], [0.072, 10.287, 5.903], [0.232, 5.026, 5.254], [1.516, 9.242, 10.616], [2.716, 5.594, 5.668], [6.854, 4.629, 5.95], [5.634, 1.477, 6.316], [7.288, 1.22, 8.508], [5.506, 7.336, 14.725], [9.772, 1.103, 6.455], [10.381, 1.164, 11.84], [5.046, 8.304, 6.896], [3.22, 8.6, 8.626], [7.404, 5.599, 10.819], [7.703, 6.738, 9.731], [6.85, 6.189, 6.46], [1.738, 8.402, 9.25], [0.929, 5.877, 7.683], [10.278, 2.436, 5.656], [0.924, 8.924, 12.108], [7.044, 1.832, 7.012], [1.317, 2.688, 17.747], [3.047, 3.096, 20.852], [5.581, 1.088, 16.594], [1.799, 6.588, 22.438], [5.902, 4.842, 22.862], [8.139, 6.818, 13.266], [3.208, 9.983, 18.693], [0.652, 4.838, 22.865], [1.799, 3.09, 22.438], [3.935, 1.4, 19.079], [8.297, 3.089, 20.853], [8.998, 0.904, 15.211], [1.81, 8.338, 18.984], [9.71, 8.338, 21.334], [7.049, 3.09, 22.439], [7.965, 8.149, 15.638], [2.914, 3.236, 18.764], [0.654, 8.338, 22.859], [4.461, 8.342, 21.334], [5.576, 10.092, 21.049], [4.265, 4.903, 19.23], [5.378, 5.008, 17.497], [1.722, 4.959, 18.956], [0.654, 1.34, 22.861], [8.296, 6.593, 20.852], [6.958, 1.118, 18.215], [6.509, 3.29, 16.931], [5.965, 8.201, 16.488], [3.095, 4.843, 22.811], [8.133, 6.529, 18.638], [0.325, 6.586, 21.049], [5.304, 5.647, 12.662], [4.448, 6.802, 17.247], [4.224, 8.313, 19.314], [8.178, 10.051, 18.771], [9.499, 8.24, 19.174], [0.327, 3.09, 21.048], [3.045, 10.089, 20.851], [10.393, 6.499, 14.624], [9.712, 4.838, 21.335], [1.419, 10.442, 17.75], [1.118, 1.61, 15.349], [10.427, 1.294, 16.943], [3.851, 1.662, 15.926], [8.346, 1.344, 22.81], [1.798, 10.088, 22.436], [0.457, 8.536, 17.568], [9.38, 1.372, 19.154], [3.247, 6.078, 14.454], [9.712, 1.341, 21.335], [5.903, 1.34, 22.864], [7.047, 6.591, 22.437], [8.076, 3.062, 18.654], [3.096, 8.34, 22.809], [2.959, 6.684, 18.701], [3.095, 1.342, 22.804], [6.923, 4.833, 18.914], [8.343, 4.841, 22.807], [4.461, 4.841, 21.335], [9.446, 4.8, 19.156], [8.346, 8.341, 22.811], [8.295, 10.092, 20.853], [0.366, 4.775, 17.482], [5.575, 3.091, 21.05], [3.046, 6.591, 20.852], [5.904, 8.343, 22.861], [9.498, 6.392, 17.085], [0.323, 10.089, 21.049], [3.669, 3.886, 17.021], [4.463, 1.34, 21.333], [7.049, 10.09, 22.44], [5.575, 6.592, 21.047], [6.384, 10.139, 15.397], [1.056, 2.238, 11.61], [8.492, 6.493, 15.148], [1.549, 6.651, 17.047], [1.626, 7.122, 14.821], [8.002, 4.57, 14.993], [7.668, 0.394, 14.123], [1.271, 4.368, 15.702], [6.551, 2.106, 14.837], [9.373, 3.129, 17.145], [1.287, 8.705, 15.669], [4.686, 9.823, 17.227], [2.425, 2.882, 15.421], [7.051, 8.408, 18.31]]}, "structure_after_r2SCAN": {"cell_angstrom": [10.5, 10.5, 28.0], "elements": "Si O Si O Si O Si Si O O O Si O Si O O O Si O O O O Si O Si O O O O Si O O O O O O Si Si Si Si Si O O O O O Si O O O O O O O O O Si O O O Si Si O O O Si O Si O O Si Si O O Hf Hf O O Hf O Hf O O O O Hf Hf O Hf O Hf O O Hf O O O O O Hf O Hf O O O O Hf O O O O Hf O O Hf O O Hf Hf O O Hf O Hf Hf O Hf O O O Hf O O O Hf O O O O O O Hf Hf O O O Nb O Nb O Nb O O O O O Nb O", "tags": "01010000111111011111110110011001001011101000011110000010000101001101001012122112212112211222111221112121111122121111221112221212122122122212122211111111111111", "positions_angstrom": [[3.743, 9.258, 7.233], [5.378, 4.316, 10.295], [0.996, 9.025, 6.391], [3.499, 2.624, 10.916], [5.669, 6.847, 7.399], [3.729, 0.395, 7.446], [1.188, 6.043, 6.072], [9.689, 3.949, 5.84], [8.249, 9.474, 12.948], [1.927, 8.143, 13.02], [7.016, 3.727, 12.356], [8.74, 1.418, 9.307], [1.721, 6.914, 9.902], [1.832, 5.314, 10.158], [6.398, 7.084, 8.824], [6.984, 6.326, 16.634], [9.49, 10.017, 17.041], [6.76, 3.703, 15.086], [0.362, 4.661, 9.842], [9.577, 0.614, 10.486], [5.448, 4.727, 14.919], [8.271, 2.707, 10.235], [3.985, 4.706, 6.193], [9.199, 2.046, 12.622], [2.352, 3.164, 11.932], [5.349, 4.508, 5.268], [6.988, 3.467, 7.101], [6.941, 1.157, 12.211], [2.87, 3.048, 13.451], [10.188, 5.199, 8.506], [9.614, 4.097, 7.468], [0.485, 10.448, 12.618], [8.946, 6.193, 8.791], [3.477, 3.138, 6.432], [2.11, 4.772, 11.667], [4.702, 2.614, 8.513], [6.243, 4.881, 11.514], [8.592, 8.118, 12.127], [4.128, 3.515, 9.718], [4.295, 1.884, 7.129], [7.814, 2.438, 11.785], [2.595, 9.152, 6.084], [4.532, 5.652, 7.444], [8.241, 4.316, 5.135], [0.747, 9.041, 8.002], [2.956, 4.555, 9.251], [4.864, 6.044, 14.033], [7.98, 8.094, 10.613], [10.175, 8.035, 11.867], [8.18, 1.117, 6.097], [0.695, 7.567, 5.725], [9.844, 1.242, 8.106], [0.072, 10.287, 5.903], [0.232, 5.026, 5.254], [1.557, 9.341, 10.568], [2.716, 5.594, 5.668], [6.854, 4.629, 5.95], [5.634, 1.477, 6.316], [7.288, 1.22, 8.508], [5.564, 7.387, 14.537], [9.772, 1.103, 6.455], [10.373, 1.209, 11.813], [5.046, 8.304, 6.896], [3.22, 8.6, 8.626], [7.431, 5.655, 10.798], [7.72, 6.774, 9.699], [6.85, 6.189, 6.46], [1.739, 8.435, 9.247], [0.929, 5.877, 7.683], [10.278, 2.436, 5.656], [0.956, 8.994, 12.045], [7.044, 1.832, 7.012], [1.383, 2.742, 17.485], [3.076, 3.151, 20.613], [5.598, 1.146, 16.403], [1.827, 6.643, 22.2], [5.93, 4.897, 22.624], [8.146, 6.9, 13.109], [3.233, 10.039, 18.463], [0.681, 4.894, 22.626], [1.828, 3.145, 22.2], [3.983, 1.453, 18.852], [8.326, 3.144, 20.614], [8.967, 0.989, 15.077], [1.845, 8.396, 18.758], [9.739, 8.393, 21.096], [7.078, 3.145, 22.2], [8.002, 8.216, 15.47], [2.962, 3.289, 18.531], [0.683, 8.394, 22.62], [4.49, 8.397, 21.095], [5.605, 10.147, 20.81], [4.303, 4.954, 19.002], [5.42, 5.069, 17.285], [1.763, 4.995, 18.731], [0.683, 1.396, 22.623], [8.324, 6.648, 20.613], [6.994, 1.172, 17.997], [6.552, 3.349, 16.722], [5.991, 8.276, 16.293], [3.124, 4.899, 22.572], [8.168, 6.586, 18.42], [0.353, 6.642, 20.81], [5.27, 5.704, 12.501], [4.49, 6.859, 17.035], [4.255, 8.371, 19.075], [8.208, 10.105, 18.541], [9.527, 8.296, 18.952], [0.355, 3.146, 20.809], [3.074, 10.144, 20.612], [10.398, 6.549, 14.421], [9.74, 4.893, 21.097], [1.446, 10.499, 17.531], [1.109, 1.66, 15.131], [10.444, 1.34, 16.722], [3.841, 1.702, 15.811], [8.375, 1.399, 22.571], [1.826, 10.144, 22.197], [0.482, 8.598, 17.353], [9.418, 1.423, 18.919], [3.278, 6.134, 14.31], [9.74, 1.396, 21.096], [5.932, 1.395, 22.625], [7.076, 6.646, 22.199], [8.112, 3.122, 18.427], [3.125, 8.395, 22.57], [2.991, 6.739, 18.472], [3.124, 1.397, 22.565], [6.96, 4.888, 18.704], [8.372, 4.896, 22.568], [4.49, 4.897, 21.096], [9.481, 4.86, 18.932], [8.375, 8.396, 22.572], [8.324, 10.147, 20.614], [0.405, 4.828, 17.269], [5.604, 3.146, 20.811], [3.075, 6.646, 20.613], [5.933, 8.398, 22.622], [9.536, 6.451, 16.881], [0.351, 10.144, 20.81], [3.708, 3.963, 16.8], [4.492, 1.395, 21.094], [7.078, 10.146, 22.201], [5.604, 6.648, 20.808], [6.394, 10.196, 15.197], [1.041, 2.288, 11.576], [8.504, 6.555, 14.975], [1.583, 6.699, 16.849], [1.634, 7.132, 14.664], [8.043, 4.617, 14.811], [7.675, 0.47, 13.946], [1.311, 4.454, 15.489], [6.538, 2.168, 14.629], [9.421, 3.194, 16.937], [1.287, 8.744, 15.468], [4.72, 9.876, 17.015], [2.431, 2.919, 15.289], [7.08, 8.463, 18.101]]}, "run_times": ["melt and quench of 2 cells with the learned potential PET-MAD, 64 runs (158 atoms): 1,985 to 5,702 s each on 4 vCPUs (AMD EPYC, Intel Xeon).", "r²SCAN relaxation, 128 runs (158 atoms): 85 to 743 s each on 16 vCPUs (AMD EPYC, Intel Xeon).", "HSE06 single point, 4 runs (158 atoms): 402 to 542 s each on 16 vCPUs (AMD EPYC)."]}